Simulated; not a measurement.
{"formula": "ScRh3", "space_group": "Pm-3m", "property": "relaxed structure and ground state", "method": {"name": "r²SCAN+rVV10", "program": "dft", "in_general": "The crystal is relaxed with density functional theory in a plane-wave PAW code, using r²SCAN+rVV10, with spin. That is r²SCAN, a meta-GGA functional, with the nonlocal rVV10 term for dispersion forces. DFT starts from a learned potential's guess (PET-MAD or PET-OMat) where that lies near the starting structure, and from the starting structure too where the guess goes far. A few collinear magnetic orders are tried wherever a moment survives, and the relaxation keeps the starting symmetry unless such an order lowers it. All this is at 0 K, for perfectly ordered crystals, without zero-point energy, spin–orbit coupling or a Hubbard U."}, "values": {"volume_Å3_per_atom": 14.63, "density_g_per_cm3": 10.04, "formation_energy_eV_per_atom": -0.638, "cohesive_energy_eV_per_atom": 6.06, "band_gap_eV": 0.0, "magnetic_order": "none"}, "structure": {"cell": {"a": 3.882}, "sites": [["Sc", "1a", 0, 0, 0], ["Rh", "3c", 0, 0.5, 0.5]], "relaxed_in": "r²SCAN+rVV10", "starting_structure": "a measured one from the Crystallography Open Database", "before_relaxation": {"space_group": "Pm-3m", "cell": {"a": 3.9}, "sites": [["Sc", "1a", 0, 0, 0], ["Rh", "3c", 0, 0.5, 0.5]]}}, "measured": ["Measured at an unlisted temperature: a = 3.900 Å (Dwight et al., Acta Crystallographica 14, 75, 1961; COD 2310176). The relaxed volume is 1.4% smaller."], "notes_on_the_results": {"notes": ["Relaxed ScRh₃: space group Pm-3m, 4 atoms in the primitive cell, 14.63 Å³ per atom, 10.04 g/cm³", "Neighbours: Sc has 12 Rh at 2.75 Å [cuboctahedron]. Rh has 4 Sc at 2.75 Å and 8 Rh at 2.75 Å [cuboctahedron]. The shortest Sc–Sc distance is 3.88 Å.", "Formation energy: −0.638 eV per atom, from hcp Sc (space group P6_3/mmc, ferromagnetic in r²SCAN+rVV10, unlike the real metal; the moments lower it by about 40 meV per atom) and fcc Rh (space group Fm-3m).", "Cohesive energy: 6.06 eV per atom, from free atoms. The elements' own are Sc 4.21, Rh 5.82. The calculated values leave out spin–orbit coupling.", "Magnetism: no moments. No lower state came from starting with parallel or opposed spins.", "Band gap (r²SCAN+rVV10): none, so it is a metal. The density of states at the Fermi level, averaged over about 0.1 eV, is 0.86 per eV per atom."]}, "run_times": {"this_calculation": ["r²SCAN+rVV10 single point, 16 runs: from 6 s (4 atoms, 9×9×9 k-mesh, light settings) to 60 s (8 atoms, 432 k-points, spin-polarised, light settings) on 4 vCPUs (Intel Xeon), summing to 4.5 min.", "r²SCAN+rVV10 relaxation (4 atoms, 686 k-points, 5 steps): 9 s on 4 vCPUs (Intel Xeon).", "r²SCAN+rVV10 relaxation (4 atoms, 3,456 k-points, 4 steps): 9 s on 16 vCPUs (Intel Xeon).", "r²SCAN+rVV10 single point with band energies (4 atoms, 686 k-points, bands at 140 k-points): 27 s on 4 vCPUs (Intel Xeon).", "Together these used 23 vCPU-minutes."]}}